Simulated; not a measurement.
{"formula": "Ti4GaAl5", "space_group": "P4/m", "property": "orbital make-up of the electronic states", "method": {"name": "r²SCAN, with Löwdin's projections of the states", "program": "our DFT code", "known_error": "In our tests on 61 crystals, our DFT code and VASP agreed within 0.05 eV on a centre and 1 point on a share nine times in ten, but another choice of orbitals often changes a share by 10 to 60% of itself, and typically moves a centre by 0.1 eV, or by 0.3 for an early metal's d and 0.7 for a metal's p."}, "notes": ["Our DFT code projects the states on free atoms' orbitals, made orthogonal by Löwdin's method, and our own script averages over energy, so counts and shares are approximate.", "A shell's centre is the mean energy of the middle 80% of its filled states, over all its element's atoms, and its marks are the means around their 10% and 90% points. Its count includes its share of the bonds, so a formally empty shell has one too.", "Energies are from the Fermi level, and states are counted down to −17 eV. A shell may have gaps between its marks, so its centre is a mean and needn't be a level. Weight in a distant band can pull a mark far out, and the centre too.", "Densities of states are of both spins, and are converged to about 5%, except beside narrow peaks and in dips. Those at the Fermi level are averaged over about 0.1 eV, so beside a steep edge they take in its tail.", "The rest of the states lies in shells that aren't named, such as most elements' outer s, or in no orbital, as between the atoms. Most metals' empty p shells aren't projected on, so their neighbours' counts and shares take in part of that weight."], "values": {"filled_shells": {"Ti 3d": {"electrons_per_atom": 3.0, "centre_eV": -1.49, "lower_mark_eV": -4.2, "upper_mark_eV": -0.3}, "Ga 4s": {"electrons_per_atom": 1.1, "centre_eV": -6.98, "lower_mark_eV": -9.0, "upper_mark_eV": -3.2}, "Ga 4p": {"electrons_per_atom": 2.5, "centre_eV": -3.13, "lower_mark_eV": -6.6, "upper_mark_eV": -1.0}, "Al 3p": {"electrons_per_atom": 2.3, "centre_eV": -3.43, "lower_mark_eV": -7.5, "upper_mark_eV": -0.9}}, "states_at_the_fermi_level_per_eV_per_atom": 0.57, "mean_states_per_eV_per_atom_in_ranges_from_the_fermi_level": {"−1.5 to 0 eV": 0.66, "−0.3 to 0 eV": 0.55, "0 to 0.3 eV": 0.47, "0 to 1.5 eV": 0.62}, "shares_at_the_fermi_level_percent": {"Ti 3d": 75, "Al 3p": 14, "Ga 4p": 3, "the rest": 7}, "states_at_the_fermi_level_per_eV_per_atom_of_its_element": {"Ti 3d": 1.07, "Ga 4s": 0.01, "Ga 4p": 0.18, "Al 3p": 0.17}}, "structure": {"cell": {"a": 6.281, "c": 3.994}, "sites": [["Ti", "4j", 0.1199, 0.3023, 0], ["Ga", "1b", 0, 0, 0.5], ["Al", "1c", 0.5, 0.5, 0], ["Al", "4k", 0.1907, 0.6008, 0.5]], "relaxed_in": "r²SCAN", "starting_structure": "a calculated one from the Open Quantum Materials Database"}, "ground_state": {"method": "r²SCAN", "program": "our DFT code", "energy_above_hull_meV_per_atom": 12, "magnetic_order": "none"}, "notes_on_the_results": {"notes": ["Within 1.5 eV of the Fermi level the density of states, per eV and atom and averaged over about 0.1 eV, is highest (0.97) at +1.40 eV. Within 1.5 eV of the Fermi level it is lowest (0.37) at +0.30 eV."]}, "run_times": {"this_property": ["Our DFT code, r²SCAN single point with density of states (10 atoms, 324 k-points, 2,057-point k-mesh for the density of states): 18 s on 16 vCPUs (AMD EPYC)."]}}